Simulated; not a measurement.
{"material": "V(110) on LaAlO₃(11−20) (rhombohedral perovskite structure)", "family": "metal films on oxides and halides", "design": {"metal": "V(110)", "substrate": "LaAlO3(11-20)"}, "interface": "V(110) on LaAlO₃(11−20) (rhombohedral perovskite structure)", "metal_structure": "bcc", "model": "A clean film on a clean face, at 0 K. It is strained to a common cell with at least six of its atoms to a layer, and never to a smaller one or a multiple of that, even where the two lattices match, so it usually meets the face at many different sites. The work of adhesion is the work to part them, or twice the metal's surface energy if that is less. The contact angle follows from it by the Young–Dupré equation.", "method": "r²SCAN+rVV10 with PAW at 450 eV, in the DFT code. The learned potential PET-MAD searched for the face's reconstruction and the film's placing, and DFT relaxed the lowest that it found, with the ceramic's lower half held and the film's outer layers rigid. There is no dipole correction. Each material's crystal and surface energy, and an insulator's band edges, were calculated once beforehand, and aren't among this design's timed runs.", "check_against_measurements": {"summary": "The work of adhesion was compared with published wetting, mostly read at second hand (Harding 1970, Ogino 1973, Li 1992, Gladkikh 2015, and others). Nearly all is of liquid drops, whose works were divided by 0.78, the median ratio of the liquids' measured tensions to the calculated surface energies. On 46 pairs, changes were 0.73 J/m² off, against 0.84 for predicting none, but changes of substrate alone were no better than predicting none, and Fe, Co and Ni on silica came out about 1 J/m² too low. So the least change is supported only for a change of metal. A single contact angle, fitted to all pairs, does better, at 0.60. Pairs that reacted in the laboratory were left out, though some are allowed here, such as Ti on MgO. The angle was not scored, and the height and the barrier are unchecked. Three pairs that were found later, on Y₂O₃ and BaTiO₃, were missed by 0.4 to 0.6 J/m², and leave those figures nearly as they are. Only 16 of the listed crystals were compared, so the rest are unchecked, as are films of Sb, Bi and compounds.", "properties": {"work of adhesion": {"bar": "missed, with an error in a change of 0.73 J/m² where at most 0.45 was allowed, and 73% of signs right where 80% were needed", "least_change_taken_as_resolved": "0.8 J/m²"}}, "failed": {"a work of adhesion's change between two substrates": "an error in a change of 0.68 J/m², against a bar of 0.45 and 0.60 for predicting no change"}}, "known_limit": "The work to part is the strained film's, while the metal's surface energy is the unstrained one. The contact angle, the cap on the work of adhesion and any interface energy therefore mix the two, and may be biased where the strain changes the film's area by over 5%, as it does in this cell. The size of that bias wasn't calculated.", "work_of_adhesion_J_per_m2": 2.37, "work_to_part_J_per_m2": 2.37, "work_to_part_before_sides_relax_J_per_m2": 3.48, "work_to_part_by_PET_MAD_J_per_m2": 2.05, "contact_angle_degrees": 101, "metal_surface_energy_J_per_m2": 2.92, "ceramic_surface_energy_mean_of_both_faces_J_per_m2": 1.86, "first_layer_above_highest_ceramic_atom_angstrom": 1.41, "first_layer_to_nearest_ceramic_atom": {"V–O": {"least_angstrom": 2.01, "mean_angstrom": 2.12}, "V–La": {"least_angstrom": 3.09, "mean_angstrom": 3.35}, "V–Al": {"least_angstrom": 2.83, "mean_angstrom": 3.29}}, "in_the_top_angstrom_of_a_cell_of_the_bare_face": "3 O and 2 La", "area_angstrom2": 40.4, "film_principal_strains": [0.0386, 0.0358], "angle_as_laid_between_film_shortest_in_plane_bond_and_face_shortest_repeat_degrees": 0.0, "k_mesh": [5, 4, 1], "electron_barrier_with_HSE06_edges_eV": 1.21, "ceramic_HSE06_gap_on_its_mesh_eV": 5.29, "barrier_range_over_the_middle_atoms_eV": 0.34, "barrier_definition": "The bulk's HSE06 conduction edge, lined up on the electrostatic potential at the slab's middle atoms, less the slab's r²SCAN+rVV10 Fermi level. The range is the span of those atoms' line-ups. That span is between single sites of a thin, relaxed slab, and isn't the mean's error. In 173 test designs the innermost atoms alone moved the mean by at most about 0.25 eV.", "bulk_HSE06_and_r2SCAN_edges_seconds_on_16_CPUs": 36, "crystals": ["LaAlO₃ is indexed in R-3c, with a = 5.353 Å, c = 13.077 Å, as DFT relaxed it. It started from the Crystallography Open Database's entry 1521190, which PET-MAD relaxed first."], "structure_relaxed_by_PET_MAD": {"cell_angstrom": [[-0.014, 5.344, 0.0], [-7.564, 0.0, 0.0], [0.0, 0.0, 28.818]], "elements": ["O", "O", "O", "La", "La", "Al", "Al", "O", "O", "O", "O", "O", "O", "La", "La", "Al", "Al", "O", "O", "O", "O", "O", "O", "La", "La", "Al", "Al", "O", "O", "O", "O", "O", "O", "La", "La", "Al", "Al", "O", "O", "O", "V", "V", "V", "V", "V", "V", "V", "V", "V", "V", "V", "V", "V", "V", "V", "V", "V", "V", "V", "V", "V", "V", "V", "V"], "positions_angstrom": [[-3.806, 1.671, 5.5], [-7.553, 3.668, 5.5], [-1.905, 5.341, 6.412], [-1.898, 2.67, 6.418], [-5.68, 2.669, 6.457], [-0.032, 5.124, 6.594], [-3.764, 0.216, 6.594], [-5.687, 5.342, 6.539], [-3.74, 3.911, 7.615], [-0.057, 1.429, 7.616], [-0.078, 4.144, 8.091], [-3.719, 1.197, 8.091], [-5.68, 2.671, 9.063], [-5.687, 5.342, 9.209], [-1.904, 5.342, 9.22], [-3.802, 2.677, 9.187], [-7.558, 2.665, 9.187], [-1.898, 2.671, 9.292], [-7.461, 1.261, 10.464], [-3.898, 4.082, 10.464], [-7.468, 3.933, 10.614], [-3.891, 1.41, 10.614], [-1.905, 5.338, 11.775], [-1.898, 2.674, 11.813], [-5.682, 2.673, 11.861], [-7.561, 5.338, 11.862], [-3.799, 0.004, 11.862], [-5.687, 5.343, 12.004], [-3.702, 3.931, 13.151], [-0.101, 1.403, 13.157], [-3.705, 1.268, 13.34], [-0.085, 4.065, 13.334], [-5.68, 2.66, 14.43], [-5.69, 5.343, 14.518], [-1.903, 5.339, 14.403], [-3.777, 2.671, 14.586], [-0.018, 2.665, 14.595], [-1.897, 2.673, 14.79], [-7.629, 1.105, 15.84], [-3.74, 4.212, 15.839], [-1.812, 1.398, 17.097], [-1.985, 3.9, 17.082], [-4.469, 2.975, 17.242], [-6.88, 2.326, 17.242], [-4.218, 0.35, 17.19], [-7.146, 4.953, 17.182], [-0.64, 0.412, 19.12], [-0.651, 3.094, 19.13], [-3.141, 2.202, 19.134], [-5.688, 1.308, 19.146], [-3.152, 4.884, 19.122], [-5.67, 3.989, 19.143], [-1.894, 1.312, 21.214], [-1.901, 3.984, 21.214], [-4.42, 3.094, 21.214], [-6.938, 2.203, 21.214], [-4.413, 0.422, 21.214], [-6.945, 4.875, 21.214], [-0.631, 0.422, 23.318], [-0.638, 3.094, 23.318], [-3.157, 2.203, 23.318], [-5.676, 1.312, 23.318], [-3.163, 4.875, 23.318], [-5.682, 3.984, 23.318]]}, "structure_relaxed_by_DFT": {"cell_angstrom": [[-0.014, 5.344, 0.0], [-7.564, 0.0, 0.0], [0.0, 0.0, 28.818]], "elements": ["O", "O", "O", "La", "La", "Al", "Al", "O", "O", "O", "O", "O", "O", "La", "La", "Al", "Al", "O", "O", "O", "O", "O", "O", "La", "La", "Al", "Al", "O", "O", "O", "O", "O", "O", "La", "La", "Al", "Al", "O", "O", "O", "V", "V", "V", "V", "V", "V", "V", "V", "V", "V", "V", "V", "V", "V", "V", "V", "V", "V", "V", "V", "V", "V", "V", "V"], "positions_angstrom": [[-3.806, 1.671, 5.5], [-7.553, 3.668, 5.5], [-1.905, 5.341, 6.412], [-1.898, 2.67, 6.418], [-5.68, 2.669, 6.457], [-0.032, 5.124, 6.594], [-3.764, 0.216, 6.594], [-5.687, 5.342, 6.539], [-3.74, 3.911, 7.615], [-0.057, 1.429, 7.616], [-0.078, 4.144, 8.091], [-3.719, 1.197, 8.091], [-5.68, 2.671, 9.063], [-5.687, 5.342, 9.209], [-1.904, 5.342, 9.22], [-3.802, 2.677, 9.187], [-7.558, 2.665, 9.187], [-1.898, 2.671, 9.292], [-7.461, 1.261, 10.464], [-3.898, 4.082, 10.464], [-7.468, 3.933, 10.614], [-3.891, 1.41, 10.614], [-1.904, 5.342, 11.763], [-1.898, 2.67, 11.87], [-5.68, 2.671, 11.879], [-7.555, 5.337, 11.869], [-3.804, 0.005, 11.868], [-5.686, 5.343, 11.966], [-3.743, 3.933, 13.128], [-0.054, 1.407, 13.128], [-3.741, 1.241, 13.33], [-0.053, 4.099, 13.331], [-5.679, 2.668, 14.42], [-5.687, 5.341, 14.534], [-1.905, 5.341, 14.469], [-3.765, 2.695, 14.543], [-0.031, 2.644, 14.546], [-1.898, 2.671, 14.533], [-7.652, 1.164, 15.854], [-3.709, 4.166, 15.855], [-1.756, 1.333, 17.255], [-2.041, 3.985, 17.248], [-4.496, 2.958, 17.265], [-6.865, 2.364, 17.266], [-4.183, 0.392, 17.265], [-7.178, 4.928, 17.263], [-0.635, 0.417, 19.194], [-0.642, 3.114, 19.189], [-3.158, 2.205, 19.191], [-5.665, 1.32, 19.188], [-3.163, 4.9, 19.194], [-5.697, 3.999, 19.187], [-1.896, 1.322, 21.193], [-1.903, 3.994, 21.193], [-4.422, 3.104, 21.193], [-6.941, 2.213, 21.193], [-4.415, 0.432, 21.193], [-6.948, 4.885, 21.193], [-0.633, 0.432, 23.297], [-0.64, 3.104, 23.297], [-3.159, 2.213, 23.297], [-5.678, 1.323, 23.297], [-3.166, 4.885, 23.297], [-5.684, 3.994, 23.297]]}, "notes_on_the_results": {"warnings": ["The ceramic's highest atom, from which the height is taken, is one O that stands 0.28 Å higher than the top of the bare face. It needn't have risen alone."]}, "run_times": ["search of a film's placings with PET-MAD (64 atoms): 64 s on 16 vCPUs (AMD EPYC).", "r²SCAN+rVV10 relaxation of a slab, 5 runs (24 to 64 atoms): 36 to 514 s each on 16 vCPUs (AMD EPYC, Intel Xeon).", "r²SCAN+rVV10 levels of a slab (64 atoms): 67 s on 16 vCPUs (Intel Xeon)."]}